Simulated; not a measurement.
{"formula": "HfNb3Cr8", "space_group": "P3m1", "property": "orbital make-up of the electronic states", "method": {"name": "r²SCAN, with Löwdin's projections of the states", "program": "our DFT code", "known_error": "In our tests on 61 crystals, our DFT code and VASP agreed within 0.05 eV on a centre and 1 point on a share nine times in ten, but another choice of orbitals often changes a share by 10 to 60% of itself, and typically moves a centre by 0.1 eV, or by 0.3 for an early metal's d and 0.7 for a metal's p."}, "notes": ["Our DFT code projects the states on free atoms' orbitals, made orthogonal by Löwdin's method, and our own script averages over energy, so counts and shares are approximate.", "A shell's centre is the mean energy of the middle 80% of its filled states, over all its element's atoms, and its marks are the means around their 10% and 90% points. Its count includes its share of the bonds, so a formally empty shell has one too.", "Energies are from the Fermi level, and states are counted down to −17 eV. A shell may have gaps between its marks, so its centre is a mean and needn't be a level. Weight in a distant band can pull a mark far out, and the centre too.", "Densities of states are of both spins, and are converged to about 5%, except beside narrow peaks and in dips. Those at the Fermi level are averaged over about 0.1 eV, so beside a steep edge they take in its tail.", "The rest of the states lies in shells that aren't named, such as most elements' outer s, or in no orbital, as between the atoms. Most metals' empty p shells aren't projected on, so their neighbours' counts and shares take in part of that weight.", "These states are calculated without spin–orbit coupling, which would split Hf 5d.", "The remaining notes are on the crystal's structure and ground state.", "r²SCAN puts the magnetic metals Cr, Fe and Co too low in energy beside many of their compounds, so one that has been made can seem unstable, most of all where that element is among its competing phases."], "caution": "The crystal's structure or ground state is in some doubt; see the notes after the results.", "values": {"filled_shells": {"Hf 5d": {"electrons_per_atom": 3.0, "centre_eV": -2.18, "lower_mark_eV": -4.0, "upper_mark_eV": -0.8}, "Nb 4d": {"electrons_per_atom": 4.2, "centre_eV": -2.3, "lower_mark_eV": -4.1, "upper_mark_eV": -0.9}, "Cr 3d": {"electrons_per_atom": 5.2, "centre_eV": -1.99, "lower_mark_eV": -3.7, "upper_mark_eV": -0.7}}, "states_at_the_fermi_level_per_eV_per_atom": 0.58, "mean_states_per_eV_per_atom_in_ranges_from_the_fermi_level": {"−1.5 to 0 eV": 1.07, "−0.3 to 0 eV": 0.47, "0 to 0.3 eV": 1.1, "0 to 1.5 eV": 1.3}, "shares_at_the_fermi_level_percent": {"Cr 3d": 72, "Nb 4d": 17, "Hf 5d": 3, "the rest": 8}, "states_at_the_fermi_level_per_eV_per_atom_of_its_element": {"Hf 5d": 0.23, "Nb 4d": 0.4, "Cr 3d": 0.63}}, "structure": {"cell": {"a": 4.904, "c": 8.083}, "sites": [["Hf", "1a", 0, 0, 0], ["Nb", "1a", 0, 0, 0.3802], ["Nb", "1b", "1/3", "2/3", 0.4986], ["Nb", "1b", "1/3", "2/3", 0.8768], ["Cr", "1c", "2/3", "1/3", 0.4396], ["Cr", "1c", "2/3", "1/3", 0.9378], ["Cr", "3d", 0.4974, 0.5026, 0.1911], ["Cr", "3d", 0.836, 0.164, 0.6867]], "relaxed_in": "r²SCAN", "starting_structure": "a calculated one from the Alexandria database"}, "ground_state": {"method": "r²SCAN", "program": "our DFT code", "energy_above_hull_meV_per_atom": 144, "magnetic_order": "ferrimagnetic"}, "notes_on_the_results": {"notes": ["Within 1.5 eV of the Fermi level the density of states, per eV and atom and averaged over about 0.1 eV, is highest (2.13) at the lower end of that range. Within 1.5 eV of the Fermi level it is lowest (0.43) at −0.15 eV.", "The remaining notes are on the crystal's structure and ground state.", "DFT often gives a metal weak moments that the real one lacks, so this one's may not be real."]}, "run_times": {"this_property": ["Our DFT code, r²SCAN single point with density of states (12 atoms, 405 k-points, 2,048-point k-mesh for the density of states, spin-polarised): 2.4 min on 16 vCPUs (AMD EPYC)."]}}